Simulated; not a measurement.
{"material": "P4₂/nmc ZrO₂(001) on Fm-3m Cu(100)", "what": "A dielectric film's permittivity, and the inverse capacitance of its ideal interface, calculated in r²SCAN+rVV10", "check_against_measurements": "The interface capacitance from this method failed its check against measurements, so it is only an ideal, abrupt interface's and shouldn't be taken for a real device's. On six measured capacitors it did worse than guessing, being about 60 m²/F too low for two of amorphous Al₂O₃, for which sapphire stood in, and from 7 too low to 9 too high for the others. The permittivities were far better than guessing, but also missed the bars that were set beforehand: the static one through a few crystals with soft modes, and the electronic one narrowly.", "cell": {"method": "Both lattices are from r²SCAN+rVV10 in VASP, and the electrode is strained to fit the film. This is the pair's smallest fit, whose faces needn't be those that would grow. The learned potential PET-MAD, with D3's dispersion, relaxed 32 placings and chose the endings and how the two lie. r²SCAN+rVV10 in our DFT code then relaxed the stack to 0.01 eV/Å, within any symmetry that it nearly had, and with the electrode's last 3 Å held where that potential left it. The DFT runs have no spin. It wasn't searched for unstable modes, and nothing tests whether the two would react.", "film": {"bulk_lattice_lengths_A": [3.596, 3.596, 5.201], "atoms": 27, "thickness_between_outer_atoms_A": 22.8, "plane_at_the_interface_before_relaxing": "1 O"}, "electrode": {"bulk_lattice_lengths_A": [3.569, 3.569, 3.569], "atoms": 12, "thickness_between_outer_atoms_A": 8.7, "plane_at_the_interface_before_relaxing": "2 Cu", "strain_in_the_plane": "+0.7% and +0.7%"}, "shortest_distance_across": "2.13 Å, from the electrode's Cu to the film's O"}, "definitions": "The permittivity is along the film's normal. For a film of thickness t, 1/C per area is t/(ε ε₀) plus this one interface's inverse capacitance, and a capacitor's other interface adds its own. t counts from where the film would begin if all its atoms had the density of its middle, and each Å by which that plane is moved into the film adds 11.29/ε m²/F. A negative value only means that the film acts thinner than t. The added oxide thickness is the same quantity in Å of SiO₂. The electrode's imperfect screening is included. A small part of that, the Fermi level's rise within its bands, was worked out from its levels outside the program. Here t counts from 1.35 Å above the electrode's highest atom. Our DFT code's own output counts t from the input's dielectric_boundary, midway between the two sides, and lacks that small part, so it prints another value.", "with_relaxed_ions": {"method": "r²SCAN+rVV10, on 7×7 k-points with 0.15 eV of Gaussian smearing. A charged sheet over the film draws in 3×10¹² electrons per cm², and the values come from a straight line through the potential's change in the film. The ions relax in its field, at 0 K, with the film free along its normal and in shear but clamped in its plane. Constant forces cancel those that the first relaxation left.", "program": "Our DFT code (PAW, 500 eV)", "known_error": "The permittivity was a median of 4% from measurements at room temperature, on 39 crystals, but four of the five measured above 30 came out 18 to 110% too high. The inverse capacitance failed its check, and in trials on about 40 stacks a thicker film, a tighter relaxation or an electrode's finer k-mesh moved it by up to 0.8 m²/F, but for one that then fell into another structure.", "warnings": ["Some of these results are doubtful; see the notes after them."], "errors_from_the_lines_bend_and_any_leak_alone": {"permittivity": 0.4, "inverse_capacitance_m2_per_F": 0.2}, "static_permittivity": 17.4, "inverse_interface_capacitance_m2_per_F": 1.2, "added_oxide_thickness_A": 0.4, "notes_on_the_results": {"warnings": ["The gate stack's results may be inaccurate because the permittivity varies by 2.2% near the middle of the film. Use a thicker film of one material."]}}, "with_frozen_ions": {"method": "r²SCAN+rVV10, on 7×7 k-points with 0.15 eV of Gaussian smearing. A charged sheet over the film draws in 3×10¹² electrons per cm², and the values come from a straight line through the potential's change in the film. The ions are frozen.", "program": "Our DFT code (PAW, 500 eV)", "known_error": "The permittivity was 5% too high on average, against 36 measured crystals. This inverse capacitance wasn't compared with measurements. A k-mesh twice as fine moved it by up to 0.3 m²/F on ten electrodes. VASP repeated it within 0.5 on five of the six stacks that had a value in both codes.", "errors_from_the_lines_bend_and_any_leak_alone": {"permittivity": 0.02, "inverse_capacitance_m2_per_F": 0.1}, "electronic_permittivity": 4.69, "inverse_interface_capacitance_m2_per_F": -0.2, "added_oxide_thickness_A": -0.1}, "bulk_crystal": {"method": "The dielectric response of the film's bulk crystal in r²SCAN+rVV10, along the film's normal, at 0 K and in a fixed cell", "program": "our DFT code", "known_error": "Against measurements, the electronic value was 5% too high on average (41 crystals). The static one was a median of 5% off (43), but up to 60% too high where a mode is soft, and over three times too high in rutile.", "warnings": ["Some of these results are doubtful; see the notes after them."], "pressure_at_this_lattice_GPa": -0.3, "static_permittivity": 18.1, "electronic_permittivity": 4.73, "notes_on_the_results": {"warnings": ["The static dielectric tensor may be off by 0.1% because a polar mode is soft. Rerun with .accuracy('high') and without any SCF tolerance, then compare the two tensors."]}}, "structure": {"about": "As relaxed above. The first 27 atoms are the film's.", "cell_in_the_plane_A": [[3.596, 0.0], [0.0, 3.596]], "symbols": "O Zr O O Zr O O Zr O O Zr O O Zr O O Zr O O Zr O O Zr O O Zr O Cu Cu Cu Cu Cu Cu Cu Cu Cu Cu Cu Cu", "positions_A": "1.65 0.01 39.24; 1.65 1.81 38.30; 3.44 1.81 37.36; 1.65 0.01 36.63; 3.45 0.02 35.65; 3.45 1.81 34.65; 1.65 0.02 34.04; 1.65 1.81 33.03; -0.15 1.82 32.01; 1.65 0.02 31.45; -0.15 0.02 30.42; -0.15 1.82 29.40; 1.65 0.02 28.85; 1.65 1.82 27.82; -0.15 1.82 26.79; 1.65 0.02 26.24; -0.15 0.02 25.22; -0.14 1.82 24.19; 1.66 0.02 23.63; 1.66 1.82 22.61; -0.14 1.82 21.59; 1.66 0.03 21.00; -0.14 0.03 19.99; 3.46 1.83 19.01; 1.67 0.03 18.33; 1.67 1.83 17.38; 3.46 1.83 16.42; 2.57 0.94 6.00; 2.57 2.74 7.70; 2.56 0.93 9.47; 2.58 2.73 11.23; 2.56 0.93 13.00; 2.55 2.75 14.73; 0.77 2.73 6.00; 0.77 0.94 7.70; 0.78 2.74 9.47; 0.76 0.94 11.23; 0.78 2.74 13.00; 0.78 0.92 14.73"}, "run_times": ["structure search with the learned potential PET-MAD and D3 (39 atoms): 93 s on 16 vCPUs (AMD EPYC).", "r²SCAN+rVV10 relaxation of the stack in our DFT code (39 atoms): 238 s on 16 vCPUs (AMD EPYC).", "r²SCAN+rVV10 gating of the stack with frozen ions in our DFT code (39 atoms): 227 s on 16 vCPUs (AMD EPYC).", "r²SCAN+rVV10 gating of the stack with relaxed ions in our DFT code (39 atoms): 1,544 s on 16 vCPUs (AMD EPYC).", "r²SCAN+rVV10 dielectric response of the bulk crystal in our DFT code (6 atoms): 16 s on 16 vCPUs (AMD EPYC)."]}